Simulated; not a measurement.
{"formula": "Zr4FeAu", "space_group": "P4/mcc", "property": "magnetic moments under pressure", "method": {"name": "r²SCAN, from cells of slightly less and more volume with the shape and atoms relaxed, at 0 K", "program": "dft", "known_error": "In our tests of r²SCAN on three strongly magnetic metals, the net moment's fall with pressure was within 12% of the measured one in two of them, but three times too small in YFe₂, and in 29 crystals whose d ln m/d ln V was 1 or more, another meta-GGA found no magnetic order in half, and typically differed by a factor of two in the rest."}, "notes": ["The values leave out spin–orbit coupling.", "The remaining notes are on the crystal's structure and ground state.", "r²SCAN puts the magnetic metals Cr, Fe and Co too low in energy beside many of their compounds, so one that has been made can seem unstable, most of all where that element is among its competing phases.", "r²SCAN can give a metal moments that are too large, or that the real one lacks, and can choose the wrong order."], "values": {"log_moment_slope_with_log_volume": 4.47, "hydrostatic_bulk_modulus_GPa": 108}, "structure": {"cell": {"a": 6.512, "c": 5.717}, "sites": [["Zr", "8m", 0.1526, 0.3148, 0], ["Fe", "2a", 0, 0, 0.25], ["Au", "2c", 0.5, 0.5, 0.25]], "relaxed_in": "r²SCAN", "starting_structure": "a calculated one from the Alexandria database"}, "ground_state": {"method": "r²SCAN", "program": "dft", "energy_above_hull_meV_per_atom": 94, "magnetic_order": "antiferromagnetic"}, "notes_on_the_results": {"notes": ["With 2% less and more volume (steps of 0.02 in ln V), and the shape and atoms relaxed, in the same magnetic order, the pressure changes by +2.23 and −2.10 GPa, which is a bulk modulus of 108 GPa. Each 1% of volume changes a by 0.28% and c by 0.45%.", "The integral of the spin density's size, which is 0.32 μB per atom, changes by −9.07% when squeezed and by +8.82% when stretched, so d ln m/d ln V is 4.47."]}, "run_times": {"this_property": ["r²SCAN relaxation in a fixed cell, 7 runs (24 atoms, 180 k-points, spin-polarised): from 86 s (2 steps) to 3.0 min (4 steps) on 16 vCPUs (Intel Xeon), summing to 15 min."]}}